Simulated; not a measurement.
{"formula": "Cs2PuSe3", "space_group": "C2/c", "property": "electric field gradients and quadrupole couplings", "method": {"name": "r²SCAN+rVV10", "program": "dft", "known_error": "In our tests on 74 crystals, none a known magnet or with a U, 83 quadrupole couplings lay typically 10% from the measured ones, but small ones can be far off, and in four salts with nearly degenerate d orbitals Fe's Mössbauer splittings were mostly 1.6 to 3 times too large."}, "notes": ["The gradients are for atoms at rest. Vzz is the tensor's principal value of largest size. A coupling is the size of eQVzz/h, for the isotope's tabulated quadrupole moment Q (Stone, IAEA, INDC(NDS)-0833, 2021). A site's number counts its element's sites in the structure's order.", "Spin–orbit coupling is left out, which can move the gradients at and beside Pu. In our tests it moved some heavy elements' by next to nothing, and Bi's in Bi₂Se₃ by over half.", "The remaining notes are on the crystal's structure and ground state.", "A partly filled 5f shell has several states in r²SCAN, and a calculation can end in one that is up to 0.1 eV per atom above the lowest, with another gap and another ranking of the magnetic orders.", "r²SCAN puts the filled 5f levels of plutonium too high and the empty ones too low, so the real gap may be much wider than r²SCAN's.", "r²SCAN+rVV10 can choose the wrong magnetic order, or give one to a crystal that really has none."], "caution": "Some of these results are doubtful; see the notes after them.", "values": {"sites": {"Cs": {"Vzz_1e21_V_per_m2": 6.32, "asymmetry": 0.28, "isotope": "133Cs", "quadrupole_coupling_size_MHz": 0.525, "highest_NQR_line_MHz": 0.112}, "Pu": {"Vzz_1e21_V_per_m2": null}, "Se1": {"Vzz_1e21_V_per_m2": -12.3, "asymmetry": 0.19}, "Se2": {"Vzz_1e21_V_per_m2": 5.63, "asymmetry": 0.56}}}, "structure": {"cell": {"a": 13.154, "b": 9.506, "c": 7.701, "beta": 94.47}, "sites": [["Cs", "8f", 0.1561, 0.1619, 0.2037], ["Pu", "4e", 0, 0.5794, 0.25], ["Se", "4e", 0, 0.8563, 0.25], ["Se", "8f", 0.1402, 0.4692, 0.5004]], "relaxed_in": "r²SCAN+rVV10", "starting_structure": "a calculated one from the Alexandria database"}, "ground_state": {"method": "r²SCAN+rVV10", "program": "dft", "energy_above_hull_meV_per_atom": 97, "magnetic_order": "ferromagnetic", "kind_of_order_is_decided_in_this_method": false}, "notes_on_the_results": {"notes": ["In 10²¹ V/m², Vzz comes out as −18.6 (asymmetry 0.89) at Pu. That isn't given as a value, since the f shell may be partly filled, and this calculation can't be relied on for which of its orbitals are filled.", "The gradients are those of the magnetic state, whose order, uneven filling of the orbitals or slight distortion can give a site a gradient or an asymmetry that the structure's symmetry forbids. Where it makes a site's atoms differ, the largest is given. Vzz runs from −4.58 to +5.63 at Se2. An NQR line leaves out the hyperfine field of that order, which would split it.", "Where the asymmetry is near 1, Vzz's sign and axis say little.", "The remaining notes are on the crystal's structure and ground state.", "The ground state's moments on plutonium are the spins alone, without the orbital moments that spin–orbit coupling brings. The real moments on plutonium, and their order, may be quite different, or they may vanish.", "The magnetic order is undecided, since an order that lay near or below parallel spins in rougher runs has no final run on this structure.", "A distortion to a lower symmetry strains the crystal by up to 0.8% and shifts atoms by up to 0.03 Å, which is averaged out in the structure that is given."]}, "run_times": {"this_property": ["r²SCAN+rVV10 single point with electric field gradients (24 atoms, 48 k-points, spin-polarised): 6.3 min on 16 vCPUs (Intel Xeon)."]}}